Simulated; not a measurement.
{"formula": "LaMg7Ag5", "space_group": "Imm2", "property": "optical response and colour of a metal", "method": {"name": "r²SCAN", "program": "dft", "known_error": "In our tests on 21 metals, its reflectance near 633 nm missed the measured one by 4 percentage points in the median, but by 19 to 28 in copper, TiN and AuAl₂, and in an earlier test by 38 in VN."}, "notes": ["The spectrum is that of independent particles, without local fields or spin–orbit coupling. The free electrons' damping isn't calculated, but taken as 0.1 eV. The transitions between bands are smeared by 0.1 eV, and their lifetimes, which would smooth peaks and dips, are left out.", "A reflectance is a flat surface's at normal incidence, and the colour is that of its mirror reflection in daylight. They and ε are means over polarisations. The film is free-standing and has that mean ε, and the sunlight is AM1.5G. The sphere is far smaller than the wavelength, and a value for a range is a mean over photon energy.", "r²SCAN puts the filled d bands of Ag too high, so any transitions from them begin too low, in a true metal by some tenths of an eV. r²SCAN misplaces the f levels of La, so the transitions from or to them are unreliable.", "The lowest plasmon is taken as the first energy at which ε₁ rises through zero with an ε₂ under 2, or under 5 if that zero is sharp. The strongest peak of energy loss can lie far higher. Over 8 eV ε₁ often grazes zero, so the plasmon can be many eV wide, and another zero could have counted. Its energy hasn't been tested against measurement."], "structure": {"cell": {"a": 5.593, "b": 9.911, "c": 9.746}, "sites": [["La", "2a", 0, 0, 0], ["Mg", "2a", 0, 0, 0.3391], ["Mg", "2a", 0, 0, 0.6473], ["Mg", "2b", 0, 0.5, 0.2706], ["Mg", "4d", 0, 0.2908, 0.4974], ["Mg", "4d", 0, 0.3478, 0.982], ["Ag", "2b", 0, 0.5, 0.7101], ["Ag", "8e", 0.2486, 0.2542, 0.2425]], "relaxed_in": "r²SCAN", "starting_structure": "a calculated one from the Alexandria database"}, "values": {"unscreened_plasma_energy_of_free_electrons_eV": 3.83, "least_unscreened_plasma_energy_over_polarisations_eV": 3.69, "polarisation_of_plasmon_and_onset": "none, as they are those of the mean ε", "lowest_plasmon_eV": 9.38, "interband_onset_eV": null, "reflectance_percent": {"450 nm": 59, "550 nm": 71, "633 nm": 74, "650 nm": 75}, "permittivity_at_633_nm": {"ε1": -15, "ε2": 12}, "interband_ε2": {"0.5 eV": 160, "0.75 eV": 75, "1 eV": 37, "1.25 eV": 23, "1.5 eV": 16, "2 eV": 11, "3 eV": 7.5, "5 eV": 3.4}, "plasmonic_quality_−ε1/ε2_at_633_nm": 1.2, "colour_CIELAB": {"L*": 88, "a*": -2, "b*": 9, "C*": 9}, "sunlight_absorbed_by_an_opaque_piece_percent": 24, "daylight_through_a_10_nm_film_percent": 35, "width_of_hyperbolic_range_eV": 0.0, "absorption_of_a_small_sphere_in_water_um2_per_um3": {"400 to 700 nm": 25, "700 to 1350 nm": 3.0}, "mean_interband_ε2_from_800_to_2500_nm": 52}, "ground_state": {"method": "r²SCAN", "program": "dft", "energy_above_hull_meV_per_atom": 28, "magnetic_order": "none"}, "notes_on_the_results": {"notes": ["The free electrons' plasma energy is 3.83 eV (4.1 along a, 3.7 along b and 3.7 along c). With the transitions between bands, the lowest plasmon lies at 9.38 eV, where the mean ε₁ rises through zero and ε₂, with the free electrons' part, is 0.85.", "The mean ε₂ of the transitions between bands is already over 1 at 0.3 eV, the lowest energy that is looked at, so no onset is given. A clear window, in which it stays under 1 just above the plasmon, is looked for only where the plasmon lies under 5 eV.", "At 633 nm, depending on the polarisation, it reflects 76% along a, 72% along b and 75% along c, a contrast of 3 points by the unrounded values.", "The absorption of a small sphere of it in water has no strong, clear peak between 0.5 and 5 eV, but rises to 158 μm² per μm³ by 5 eV. The sphere's plasmon needs ε₁ near −3.5 and a small ε₂."]}, "run_times": {"this_property": ["r²SCAN single point with independent-particle optics (13 atoms, 256 k-points, 128-point k-mesh for the optics, 179 bands, k·p interpolation between the k-points): 3.7 min on 4 vCPUs (AMD EPYC)."]}}